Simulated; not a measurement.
{"guest": "Zr", "face": "TiSi(210)", "about": "Zr in place of Ti, from the face inwards. That bears on whether it gathers at the face of a growing film of TiSi, or is buried in it. The face was cut from the crystal with a = 6.52, b = 3.63, c = 4.99 Å, with Si and Ti outermost.", "method": "Plane-wave PAW DFT in VASP 6.6.1, with its usual datasets at 450 eV. rev-vdW-DF2 made the structures, from the proposals of the learned potential PET-MAD. RPBE, BEEF-vdW and r²SCAN+rVV10 are single points on those, with all lengths scaled to each one's own lattice. The face is an ideal one, in a small cell with no other defect, and energies are electronic unless they say otherwise. The slab is Ti40Si40, 10.6 Å thick with its lowest 24 atoms held, in a cell of 0.97 nm² by 24 Å. Its k-mesh is 2×2 shifted for structures and 3×4 shifted for energies, which are extrapolated from a Gaussian smearing of 0.2 eV, and have a dipole correction. The slab's runs have no spin, and each state was tested for a magnet from one start in rev-vdW-DF2. Against rev-vdW-DF2's, lengths are +1.0% in RPBE, +0.1% in BEEF-vdW, -0.2% in r²SCAN+rVV10. The guest is counted from solid Zr, and the atom that it replaces from solid Ti, which needn't be in equilibrium with this compound.", "search": "One Ti atom was replaced in each of 4 of its planes. At each site, PET-MAD relaxed 32 starts up to 1.5 Å off the site, and DFT the lowest one or two that stayed within 2.4 Å of it and left the other atoms on theirs. Any structure in which whole planes of the film had slid was set aside, even if lower, since these values are for the unfaulted film. The guest may be lower between the atoms, on top of the face, or where a neighbour has filled the site, none of which is sought here, and nor is any barrier.", "known_errors": ["Our check against measurements, mostly quoted ones, had only lone atoms in pure metals, with no halogen and only two on a lattice site. It added the interstitials' zero-point energies. For the deepest H's energy against the enthalpy of solution in the bulk, in 14 cases (H), rev-vdW-DF2 was off by a mean 0.11 eV (24% of their mean size), and by 21% in the changes between them, which met our mark. The first figure is 42% in RPBE, 52% in BEEF-vdW and 23% in r²SCAN+rVV10. For the face's state against the deepest, beside the enthalpy of segregation, in 15 cases (C, S, Si and H), rev-vdW-DF2 was off by a mean 0.29 eV (23% of their mean size), and by 56% in the changes between them, which missed our mark. The first figure is 25% in RPBE, 25% in BEEF-vdW and 30% in r²SCAN+rVV10. Those on a lattice site were off by 0.70 eV (50%) and 0.75 eV (79%), against measurements that we had marked beforehand as weak.", "In random samples, the differences between a case's states and tops moved by a mean 0.01 eV (1% of their mean size) and at most 0.10 eV, in 174 cases, with two more k-points each way in rev-vdW-DF2. Lone atoms' formation energies then moved by a mean 0.01 eV (1% of their mean size) and at most 0.14 eV, in 171 cases. The Bader charges' grid wasn't tested.", "Our DFT code, a second code with its own datasets, differed on the energies between states and tops by a mean 0.02 eV (1% of their mean size) and at most 0.14 eV, in 122 cases, and in r²SCAN+rVV10 by a mean 0.02 eV (1% of their mean size) and at most 0.15 eV, in 122 cases. It didn't repeat the formation energies.", "On lattice sites, a larger slab moved those differences in rev-vdW-DF2 by a mean 0.11 eV (13% of their mean size) and at most 0.53 eV, in 18 cases, and the formation energies by a mean 0.09 eV (5% of their mean size) and at most 0.59 eV, in 20 cases.", "Between the atoms, a larger slab moved those differences in rev-vdW-DF2 by a mean 0.08 eV (4% of their mean size) and at most 0.37 eV, in 9 cases, and the formation energies by a mean 0.05 eV (4% of their mean size) and at most 0.20 eV, in 9 cases.", "With three times the starts, on the same potential, 1 of 119 states and 1 of 15 tops were new or over 0.05 eV lower."], "sites": [{"site_under_the_outermost_atoms_Å": 0.4, "the_guest_lies": "in the site", "formation_energy_eV": {"rev-vdW-DF2": -0.1, "RPBE": -0.15, "BEEF-vdW": -0.11, "r²SCAN+rVV10": -0.16, "range": "0.06 eV, 46% of their mean size", "signs": "agree"}, "energy_over_that_at_5.1_Å_eV": {"rev-vdW-DF2": -0.07, "RPBE": -0.08, "BEEF-vdW": -0.08, "r²SCAN+rVV10": -0.13, "range": "0.06 eV, of values near zero", "signs": "agree"}, "in_rev-vdW-DF2": {"move_off_the_site_Å": 0.21, "height_over_the_clean_face's_outermost_atoms_Å": -0.22, "nearest_neighbours_Å": {"Si": [2.6, 2.62, 2.64, 2.71, 2.72], "Ti": [3.19, 3.23, 3.24, 3.28]}, "bader_charge_e": 1.2, "largest_move_of_a_film_atom_Å": 0.12, "it_and_its_neighbours_Å": "Zr 0.00 0.00 -0.22; Si -1.68 1.93 -0.71; Si 2.39 1.03 0.06; Si 0.84 -0.93 -2.55; Si 0.62 -2.59 -0.68; Si -1.65 -2.16 0.02; Ti -0.79 0.99 -3.15; Ti 0.65 3.10 -0.85; Ti -3.18 -0.20 -0.84; Ti 2.92 -1.37 -0.84"}}, {"site_under_the_outermost_atoms_Å": 0.8, "the_guest_lies": "in the site", "formation_energy_eV": {"rev-vdW-DF2": -0.17, "RPBE": -0.21, "BEEF-vdW": -0.16, "r²SCAN+rVV10": -0.2, "range": "0.05 eV, 27% of their mean size", "signs": "agree"}, "energy_over_that_at_5.1_Å_eV": {"rev-vdW-DF2": -0.14, "RPBE": -0.14, "BEEF-vdW": -0.14, "r²SCAN+rVV10": -0.17, "range": "0.03 eV, 20% of their mean size", "signs": "agree"}, "in_rev-vdW-DF2": {"move_off_the_site_Å": 0.11, "height_over_the_clean_face's_outermost_atoms_Å": -0.73, "nearest_neighbours_Å": {"Si": [2.63, 2.65, 2.66, 2.66, 2.81, 2.82], "Ti": [3.18, 3.19, 3.22, 3.23, 3.25]}, "bader_charge_e": 1.2, "largest_move_of_a_film_atom_Å": 0.11, "it_and_its_neighbours_Å": "Zr 0.00 0.00 -0.73; Si 0.12 -0.05 -3.36; Si -2.34 -1.23 -0.66; Si -0.67 2.45 0.06; Si 2.66 0.00 -0.61; Si -2.09 0.42 -2.57; Si 1.70 -2.12 0.03; Ti -0.64 -3.10 -0.41; Ti 2.01 2.45 -0.41; Ti -0.56 2.53 -2.66; Ti 1.73 -1.93 -2.66; Ti -2.94 1.35 -0.41"}}, {"site_under_the_outermost_atoms_Å": 3.1, "the_guest_lies": "in the site", "formation_energy_eV": {"rev-vdW-DF2": -0.14, "RPBE": -0.16, "BEEF-vdW": -0.12, "r²SCAN+rVV10": -0.13, "range": "0.04 eV, 29% of their mean size", "signs": "agree"}, "energy_over_that_at_5.1_Å_eV": {"rev-vdW-DF2": -0.1, "RPBE": -0.09, "BEEF-vdW": -0.1, "r²SCAN+rVV10": -0.1, "range": "0.01 eV, of values near zero", "signs": "agree"}, "in_rev-vdW-DF2": {"move_off_the_site_Å": 0.03, "height_over_the_clean_face's_outermost_atoms_Å": -3.12, "nearest_neighbours_Å": {"Si": [2.63, 2.64, 2.65, 2.67, 2.72, 2.83, 2.84], "Ti": [3.04, 3.19, 3.22, 3.26, 3.26, 3.3]}, "bader_charge_e": 1.14, "largest_move_of_a_film_atom_Å": 0.1, "it_and_its_neighbours_Å": "Zr 0.00 0.00 -3.12; Si -2.27 -1.32 -3.36; Si -0.62 2.50 -2.51; Si 2.65 0.05 -3.33; Si 0.15 -0.05 -5.79; Si 1.71 -2.03 -2.53; Si -2.08 0.48 -4.98; Si 0.25 -1.24 -0.58; Ti -0.35 1.22 -0.37; Ti 1.99 2.45 -2.66; Ti -2.91 1.29 -2.66; Ti -0.62 -3.16 -2.65; Ti -0.51 2.52 -5.12; Ti 1.78 -1.92 -5.12"}}, {"site_under_the_outermost_atoms_Å": 5.1, "the_guest_lies": "in the site", "formation_energy_eV": {"rev-vdW-DF2": -0.03, "RPBE": -0.07, "BEEF-vdW": -0.03, "r²SCAN+rVV10": -0.04, "range": "0.04 eV, of values near zero", "signs": "too near zero to tell"}, "in_rev-vdW-DF2": {"move_off_the_site_Å": 0.03, "height_over_the_clean_face's_outermost_atoms_Å": -5.11, "nearest_neighbours_Å": {"Si": [2.62, 2.63, 2.64, 2.64, 2.65, 2.76, 2.82], "Ti": [3.2, 3.21, 3.22, 3.24, 3.25, 3.28]}, "bader_charge_e": 1.15, "largest_move_of_a_film_atom_Å": 0.1, "it_and_its_neighbours_Å": "Zr 0.00 0.00 -5.11; Si -1.65 1.93 -5.75; Si 0.86 -0.87 -7.45; Si -1.58 -2.10 -4.96; Si 2.39 1.10 -4.93; Si -0.08 -0.07 -2.47; Si 0.67 -2.61 -5.75; Si 0.83 2.00 -3.30; Ti -0.76 1.04 -8.04; Ti -3.17 -0.18 -5.61; Ti 0.63 3.12 -5.60; Ti 2.91 -1.33 -5.61; Ti 0.50 -2.52 -3.13; Ti -1.76 1.93 -3.12"}}], "run_times": ["rev-vdW-DF2 single points on a crystal at several volumes in VASP, 3 runs (2 to 8 atoms): 289 to 549 s each on 16 vCPUs (AMD EPYC, Intel Xeon).", "RPBE single points on a crystal at several volumes in VASP, 3 runs (2 to 8 atoms): 52 to 211 s each on 16 vCPUs (AMD EPYC, Intel Xeon).", "BEEF-vdW single points on a crystal at several volumes in VASP, 3 runs (2 to 8 atoms): 356 to 566 s each on 16 vCPUs (AMD EPYC, Intel Xeon).", "r²SCAN+rVV10 single points on a crystal at several volumes in VASP, 3 runs (2 to 8 atoms): 160 to 863 s each on 16 vCPUs (AMD EPYC).", "a search with the learned potential PET-MAD, 5 runs (80 atoms): 40 to 83 s each on 16 vCPUs (AMD EPYC).", "rev-vdW-DF2 relaxation of a slab in VASP, with the learned potential PET-MAD choosing the steps, 6 runs (80 atoms): 752 to 1,308 s each on 16 vCPUs (AMD EPYC, Intel Xeon).", "rev-vdW-DF2 single point on a slab in VASP, with Bader's charges by critic2, 5 runs (80 atoms): 1,093 to 4,116 s each on 16 vCPUs (AMD EPYC, Intel Xeon).", "RPBE, BEEF-vdW and r²SCAN+rVV10 single points on a slab in VASP, 5 runs (80 atoms): 5,170 to 13,138 s each on 16 vCPUs (AMD EPYC, Intel Xeon).", "rev-vdW-DF2 test for spin in VASP, 5 runs (80 atoms): 1,394 to 5,501 s each on 16 vCPUs (AMD EPYC)."]}